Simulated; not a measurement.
{"formula": "CeBiBr6", "space_group": "C2/m", "property": "refractive index and optical absorption", "method": {"name": "r²SCAN+rVV10 by independent particles, moved to HSE06's gap, without excitons, local fields, phonons or spin–orbit coupling", "program": "dft", "known_error": "We have no test on magnets, and in our tests on 54 other crystals with direct gaps over 1.2 eV, it missed the refractive index measured below the gap by 3% on average."}, "notes": ["Spin–orbit coupling, which is left out, splits a partly filled f shell, and may change the gap and this spectrum markedly.", "The onsets share the error of HSE06's gap. We have no test on such magnets, and in our tests on 44 magnetic insulators of 3d metals HSE06 missed the measured gap by 0.7 eV on average.", "The remaining notes are on the crystal's structure and ground state.", "r²SCAN leaves the 4f electron of trivalent Ce at the Fermi level, which can make an insulator a metal. A partly filled 4f shell has several states in r²SCAN, and a calculation can end in one that is up to 0.1 eV per atom above the lowest.", "With spin–orbit coupling a gap in r²SCAN+rVV10 is usually too narrow, so it needn't be nearer the real one than the gap without.", "r²SCAN+rVV10 can choose the wrong magnetic order, or give one to a crystal that really has none."], "caution": "Some of these results are doubtful; see the notes after them.", "values": {"refractive_index_at_long_wavelengths": 1.9, "electronic_permittivity": 3.6, "refractive_index_at_589_nm": 1.94, "refractive_index_at_589_nm_by_polarisation": {"along b": 1.89, "at 47° from a": 1.96, "at 29° from c": 1.96}, "birefringence_at_long_wavelengths": 0.061, "birefringence_at_589_nm": 0.068, "abbe_number": 34, "onset_of_direct_absorption_at_1_per_μm_eV": 5.67, "onset_above_band_gap_eV": 1.8, "onset_of_direct_absorption_at_10_per_μm_eV": 6.32, "direct_absorption_at_589_nm_per_μm": 0, "efficiency_of_an_ideal_solar_cell_0.5_μm_thick_by_direct_absorption_percent": 0.0}, "structure": {"cell": {"a": 7.131, "b": 11.716, "c": 7.125, "beta": 107.14}, "sites": [["Ce", "2a", 0, 0, 0], ["Bi", "2d", 0, 0.5, 0.5], ["Br", "4i", 0.2487, 0, 0.7456], ["Br", "8j", 0.2433, 0.3314, 0.7473]], "relaxed_in": "r²SCAN+rVV10", "starting_structure": "a calculated one from the Alexandria database"}, "ground_state": {"method": "r²SCAN+rVV10", "program": "dft", "energy_above_hull_meV_per_atom": 69, "magnetic_order": "antiferromagnetic", "kind_of_order_is_decided_in_this_method": false}, "notes_on_the_results": {"notes": ["Every transition is moved up by 2.81 eV, which makes the least direct gap 3.88 eV, as in HSE06. That is also its band gap, to within 0.02 eV.", "The transition across r²SCAN+rVV10's least direct gap is forbidden or nearly so: its Kane energy 2|p|²/m is under 0.01 eV. No transition at that point up to 3.0 eV higher has a mean Kane energy of 1 eV.", "Direct absorption that is under 1 per μm, but can still matter in a thick piece, begins at the least direct gap of 3.88 eV.", "Some polarisation reaches 1 per μm at 5.63 eV, and at 5.80 eV all of them do, a spread of 0.17 eV. The first polarisation lies at 34° from a and the last at 13° from b, 90° apart.", "Up to 11 eV, the mean ε₂, smoothed by 0.1 eV, has a peak of 8.3 at 7.6 eV.", "The shift exceeds the gap that it corrects, so the strength of the absorption near the edge is uncertain. Where that absorption is strong, the index is uncertain too, even at long wavelengths. In a magnet one shift for all transitions is crude, and those within an ion's own shell, which colour many such crystals, are missing. Local fields would lower the index and the absorption most for light polarised perpendicular to its layers. In our tests on four layered semiconductors, that index less the one within the layers was 0.2 to 0.6 too high, so a large birefringence may be half the real one, and a small one many times too small or of the wrong sign. With Bi, spin–orbit coupling could lower the edge by anything from almost nothing to about 1.2 eV, and no value from this spectrum is corrected for that. If p, d or f levels of Bi form a band edge, spin–orbit coupling mixes them, which can brighten a weak or forbidden transition, though not one that parity forbids, and can shrink the spread between polarisations. r²SCAN+rVV10 misplaces the f levels of Ce, so the transitions from or to them are unreliable.", "The remaining notes are on the crystal's structure and ground state.", "The magnetic order is undecided, since the states that were compared may fill their orbitals differently.", "Beside the open 4f shell of trivalent Ce, the gap in r²SCAN+rVV10 usually opens at the 4f levels, and one of this size was typically a third of HSE06's in our tests."]}, "run_times": {"this_property": ["HSE06 single point with band energies (16 atoms, 18 k-points, bands at 6 k-points, spin-polarised): 4.9 min on 32 vCPUs (Intel Xeon).", "r²SCAN+rVV10 single point with independent-particle optics, 2 runs (16 atoms, 90 k-points, spin-polarised): 8.3 min (1 k-point for the optics, 52 empty bands) and 29 min (121 empty bands, k·p interpolation between the k-points) on 16 vCPUs (Intel Xeon).", "Together these used 13 vCPU-hours."]}}